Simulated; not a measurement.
{"formula": "Rb3TcCl7", "space_group": "Cm", "property": "band gap", "method": {"name": "HSE06, without phonons or spin–orbit coupling", "program": "dft", "known_error": "In our one test on a magnet of a 4d or 5d metal HSE06's gap was about 2 eV wider than the measured one, and in 44 magnetic insulators of 3d metals it missed by 0.7 eV on average."}, "notes": ["Whether the gap is direct is judged in the zone of the magnetic cell, which is twice as large as the crystal's primitive cell and folds its bands.", "Excitations within a partly filled d shell can absorb light far below this gap.", "The remaining notes are on the crystal's structure and ground state.", "r²SCAN+rVV10 can choose the wrong magnetic order, or give one to a crystal that really has none."], "structure": {"cell": {"a": 8.866, "b": 9.497, "c": 8.374, "beta": 107.62}, "sites": [["Rb", "2a", 0, 0, 0], ["Rb", "4b", 0.0748, 0.266, 0.5376], ["Tc", "2a", 0.4901, 0, 0.0506], ["Cl", "2a", 0.3648, 0, 0.2698], ["Cl", "2a", 0.611, 0, 0.8365], ["Cl", "2a", 0.877, 0, 0.5996], ["Cl", "4b", 0.1649, 0.3233, 0.1942], ["Cl", "4b", 0.314, 0.174, 0.9005]], "relaxed_in": "r²SCAN+rVV10", "starting_structure": "a calculated one from the Alexandria database"}, "values": {"band_gap_eV": 3.18, "gap_type": "indirect, but nearly direct", "least_direct_gap_eV": 3.2}, "ground_state": {"method": "r²SCAN+rVV10", "program": "dft", "energy_above_hull_meV_per_atom": 90, "band_gap_eV": 2.1, "magnetic_order": "antiferromagnetic"}, "run_times": {"this_property": ["HSE06 single point with band energies (22 atoms, 15 k-points, bands at 5 k-points, spin-polarised): 58 s on 32 vCPUs (Intel Xeon)."]}}